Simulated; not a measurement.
{"formula": "NiCr5S8", "space_group": "P-1", "property": "electric field gradients and quadrupole couplings", "method": {"name": "r²SCAN", "program": "our DFT code", "known_error": "In our tests on 74 crystals, none a known magnet or with a U, 83 quadrupole couplings lay typically 10% from the measured ones, but small ones can be far off, and in four salts with nearly degenerate d orbitals Fe's Mössbauer splittings were mostly 1.6 to 3 times too large."}, "notes": ["The gradients are for atoms at rest. Vzz is the tensor's principal value of largest size. A coupling is the size of eQVzz/h, for the isotope's tabulated quadrupole moment Q (Stone, IAEA, INDC(NDS)-0833, 2021). A site's number counts its element's sites in the structure's order.", "The gradient at Ni is less sure than the known error says. In our repeats of gradients over 0.3 × 10²¹ V/m² that passed our other checks, our DFT code's and VASP's sizes differed by over a quarter at 17 of 48 sites of Ni and 12 of 44 of Ir, against 4% of all others.", "The gradients are those of the magnetic state, whose order, uneven filling of the orbitals or slight distortion can give a site a gradient or an asymmetry that the structure's symmetry forbids. Where it makes a site's atoms differ, the largest is given. An NQR line leaves out the hyperfine field of that order, which would split it.", "The remaining notes are on the crystal's structure and ground state.", "Without a U, r²SCAN can turn an insulating sulfide or selenide with moments into a metal, as r²SCAN did GaV₄S₈ in our tests, though most such metals had no gap in HSE06 either.", "r²SCAN can give a metal moments that are too large, or that the real one lacks, and can choose the wrong order.", "r²SCAN's large moments on Cr made several metals' volumes over 5% too large in our tests."], "caution": "Some of these results are doubtful; see the notes after them.", "structure": {"cell": {"a": 6.543, "b": 6.64, "c": 6.909, "alpha": 104.99, "beta": 105.44, "gamma": 116.29}, "sites": [["Ni", "1a", 0, 0, 0], ["Cr", "1b", 0, 0, 0.5], ["Cr", "2i", 0.2461, 0.7236, 0.9949], ["Cr", "2i", 0.2527, 0.7203, 0.4908], ["S", "2i", 0.1976, 0.4466, 0.16], ["S", "2i", 0.1963, 0.4496, 0.6632], ["S", "2i", 0.2901, 0.022, 0.8264], ["S", "2i", 0.2871, 0.0242, 0.3289]], "relaxed_in": "r²SCAN", "starting_structure": "a calculated one from the Materials Project"}, "values": {"sites": {"Ni": {"Vzz_1e21_V_per_m2": -4.73, "asymmetry": 0.17, "isotope": "61Ni", "quadrupole_coupling_size_MHz": 18.5, "highest_NQR_line_MHz": 9.31}, "Cr1": {"Vzz_1e21_V_per_m2": -1.93, "asymmetry": 0.35, "isotope": "53Cr", "quadrupole_coupling_size_MHz": 7.01, "highest_NQR_line_MHz": 3.57}, "Cr2": {"Vzz_1e21_V_per_m2": -0.96, "asymmetry": 0.34, "isotope": "53Cr", "quadrupole_coupling_size_MHz": 3.48, "highest_NQR_line_MHz": 1.77}, "Cr3": {"Vzz_1e21_V_per_m2": -0.64, "asymmetry": 0.64, "isotope": "53Cr", "quadrupole_coupling_size_MHz": 2.32, "highest_NQR_line_MHz": 1.24}, "S1": {"Vzz_1e21_V_per_m2": 2.6, "asymmetry": 0.63, "Vzz_axis": "towards a neighbouring Ni", "isotope": "33S", "quadrupole_coupling_size_MHz": 4.36, "highest_NQR_line_MHz": 2.32}, "S2": {"Vzz_1e21_V_per_m2": 2.5, "asymmetry": 0.55, "Vzz_axis": "towards a neighbouring Cr", "isotope": "33S", "quadrupole_coupling_size_MHz": 4.19, "highest_NQR_line_MHz": 2.2}, "S3": {"Vzz_1e21_V_per_m2": -3.03, "asymmetry": 0.53, "Vzz_axis": "at 59° to its shortest bond (to Cr)", "isotope": "33S", "quadrupole_coupling_size_MHz": 5.08, "highest_NQR_line_MHz": 2.66}, "S4": {"Vzz_1e21_V_per_m2": -2.59, "asymmetry": 0.58, "Vzz_axis": "at 58° to its shortest bond (to Cr)", "isotope": "33S", "quadrupole_coupling_size_MHz": 4.35, "highest_NQR_line_MHz": 2.29}}}, "ground_state": {"method": "r²SCAN", "program": "our DFT code", "energy_above_hull_meV_per_atom": 13, "magnetic_order": "ferrimagnetic", "kind_of_order_is_decided_in_this_method": false}, "notes_on_the_results": {"notes": ["By Löwdin's projections, S1's p orbital along the axis of Vzz holds 1.55 electrons, and the two across it 1.57 each on average; S3's p orbital along the axis of Vzz holds 1.63 electrons, and the two across it 1.58 each on average; S4's p orbital along the axis of Vzz holds 1.62 electrons, and the two across it 1.58 each on average. These counts move charge from anions to cations, so they compare only between sites with like neighbours, and to about 0.03 electron. In our tests an imbalance of under 0.2 electron followed the gradient poorly.", "At Ni, Cr1, Cr2 and Cr3, a coarser mesh of k-points may change the gradient by up to a quarter, or by 0.04 × 10²¹ V/m² where it is small.", "The remaining notes are on the crystal's structure and ground state.", "The magnetic order is undecided, since the lowest states are too close to rank with confidence."]}, "run_times": {"this_property": ["Our DFT code, r²SCAN single point with electric field gradients, 2 runs (14 atoms, spin-polarised): 82 s (392 k-points) and 2.5 min (810 k-points) on 16 vCPUs.", "Our DFT code, r²SCAN single point (14 atoms, 448 k-points, spin-polarised): 1.9 min on 16 vCPUs (AMD EPYC).", "Together these used 92 vCPU-minutes."]}}